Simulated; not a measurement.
{"material": "amorphous SiO₂/largely crystalline HfO₂ with an oxide layer of 50% Ba and 50% Y", "family": "dipole layers between amorphous silica and largely crystalline hafnia", "design": {"dopant": "Y", "codopant": "Ba", "share": 50}, "added_cations_1e14_per_cm2": {"Ba": 3.63, "Y": 3.63}, "method": "Learned potentials made this structure. NEP89 quenched the two films, and PET-MAD relaxed them, and then, with every mass set to 25 u, melted the middle of the stack at 5000 K, held it at 3200 K for 4.5 ps, cooled it to 1400 K in 9 ps and then to 100 K, and relaxed it. r²SCAN at 500 eV (PAW, Γ point, dipole correction) then relaxed it for up to 12 steps, towards 0.12 eV/Å. Atoms tagged 0 stayed where the potentials put them, and those tagged 2 moved as one body. The undoped stacks' and crystalline oxides' values were calculated beforehand in the DFT code, with the same PAW files. A threshold shift is the vacuum step of a blank, which is the same stack with a layer of HfO₂, less this stack's.", "check_against_measurements": "This method missed its check: for six elements, differences between mean shifts were 0.32 V off, where 0.25 was allowed and predicting no change gives 0.44. That supports a large change's direction, and not its size. The other quantities are unchecked. No measured shift was compared for Ba. Measured with Y alone, in other stacks: −0.14 V for 0.1 nm of its oxide, and −0.22 V for 0.7 nm (Zheng et al., IEEE Transactions on Electron Devices, 2022).", "limits": "There is no silicon channel, gate metal or fixed charge, and the layer was put at the interface by hand. The potentials have no explicit long-range electrostatics. PET-MAD's energies favour large dipoles more than r²SCAN's do, so it probably exaggerates differences between layers. The slab's free faces can set its gap. The melt's height is fixed by an assumed volume for each oxide, which the added thickness mostly repeats.", "note": "This is one small glass. Its step scatters from glass to glass by 0.6 to 1.2 V, depending on the layer, so only the mean of many is a prediction. A state's shares are as the DFT code divides it among the atoms, and another division would give other shares.", "zero_of_the_shifts": "The blank only adds HfO₂ to HfO₂, which should shift nothing, yet its vacuum step lies 0.26 ± 0.05 V from that of the stack with no layer, for an unknown cause. So the zero of these shifts is unsure by about that much, and those from the blank were mostly more negative than the measured ones.", "threshold_shift_of_all_cells_V": {"mean": -1.091, "standard_error": 0.063, "cells": 128, "mean_from_the_stack_with_no_layer": -0.827}, "r2SCAN": {"vacuum_step_hafnia_less_silica_eV": 1.017, "slab_gap_eV": 3.063, "highest_filled_state_shares": {"Si": 0.0, "O": 0.96, "Hf": 0.04, "Y": 0.0, "Ba": 0.0}, "lowest_empty_state_shares": {"Si": 0.3, "O": 0.66, "Hf": 0.0, "Y": 0.01, "Ba": 0.02}, "threshold_shift_V": -2.265, "largest_force_left_eV_per_angstrom": 0.11, "dopants": {"Ba": {"effective_coordination_number": 6.05, "oxygen_bond_angstrom": 2.739, "share_of_its_oxygens_on_Si": 0.38, "share_of_its_oxygens_on_Hf": 0.67}, "Y": {"effective_coordination_number": 4.87, "oxygen_bond_angstrom": 2.244, "share_of_its_oxygens_on_Si": 0.39, "share_of_its_oxygens_on_Hf": 0.56}}, "Si_O_Si_bridges": 43, "oxygens_on_one_Si": 10, "O_O_bonds": 0}, "structure_from_the_learned_potentials": {"cell_angstrom": [10.5, 10.5, 29.0], "elements": "Si O O O O O O Si O Si O O Si O Si Si O O O O O O O Si O Si Si Si O Si O O Si O Si O O O Si Si O O O O O O Si Si O O O O O O Si Si O O O O O Si Si O O O O Si O Si O Si Hf O O Hf O O Hf Hf Hf O O Hf O O Hf O O O O O O Hf Hf O O Hf O O O O O O O O Hf O O Hf O O Hf Hf O O Hf O O O O O O Hf O Hf O O O Hf O O O Hf Hf Hf Hf O O O O O Hf Hf Y O Y Ba O O Ba O O Y Ba O O Ba Y O O O", "tags": "111010101010111010011001010101100011111010010110000111001101001101000001211112221112221121212212111211121112221221221211222121111212212121212222111111111111111111", "positions_angstrom": [[8.362, 5.208, 11.794], [3.16, 9.64, 10.874], [10.491, 6.867, 15.054], [4.388, 4.452, 5.958], [1.656, 7.451, 11.211], [7.135, 4.186, 5.891], [2.543, 3.937, 11.278], [8.097, 5.47, 6.267], [6.783, 6.637, 9.745], [2.338, 1.19, 5.703], [6.211, 1.551, 9.696], [5.652, 2.505, 7.336], [5.709, 7.839, 9.51], [7.074, 6.041, 12.29], [9.921, 3.158, 12.943], [0.326, 8.301, 8.328], [2.084, 6.238, 17.686], [5.387, 7.601, 7.936], [7.51, 8.94, 6.87], [6.851, 0.475, 12.008], [5.38, 6.654, 14.092], [2.685, 3.723, 7.671], [7.8, 0.941, 7.46], [1.139, 3.903, 10.506], [9.202, 10.196, 5.314], [5.888, 1.565, 11.316], [0.176, 9.542, 5.646], [0.25, 6.729, 10.642], [9.549, 5.746, 5.566], [2.947, 0.762, 10.952], [9.616, 6.248, 11.685], [5.148, 8.707, 5.674], [6.307, 1.23, 8.108], [0.181, 9.492, 7.26], [2.704, 8.262, 10.217], [7.98, 7.286, 14.479], [10.02, 7.851, 9.653], [4.195, 7.478, 10.156], [7.354, 5.312, 8.991], [5.132, 10.328, 5.931], [8.568, 4.11, 12.966], [1.743, 5.409, 5.731], [5.978, 4.854, 8.172], [0.78, 5.397, 9.908], [0.517, 6.892, 7.538], [3.167, 1.526, 9.507], [6.764, 7.129, 13.479], [0.481, 6.482, 5.964], [0.49, 7.967, 5.178], [2.345, 2.781, 5.245], [3.814, 0.568, 5.385], [6.463, 9.1, 10.196], [1.895, 8.546, 8.865], [10.415, 3.474, 11.451], [2.765, 4.144, 6.1], [6.256, 7.944, 6.606], [7.915, 4.55, 10.32], [6.379, 8.528, 12.707], [8.501, 5.274, 7.842], [4.338, 1.189, 11.699], [6.557, 0.323, 5.268], [7.849, 10.387, 6.199], [7.286, 9.437, 11.668], [9.596, 9.408, 14.965], [1.267, 0.123, 5.073], [1.004, 2.848, 9.274], [5.297, 0.058, 7.556], [2.272, 2.344, 8.416], [1.971, 1.234, 7.286], [5.749, 4.013, 6.782], [7.004, 6.656, 5.987], [9.266, 7.866, 15.318], [9.747, 2.2, 23.492], [1.729, 0.386, 20.252], [4.513, 7.297, 19.765], [8.578, 7.139, 18.709], [6.432, 9.229, 17.898], [3.349, 3.949, 23.918], [1.906, 7.447, 22.396], [4.497, 5.697, 23.484], [0.452, 2.73, 16.021], [2.805, 6.426, 14.822], [1.383, 9.786, 17.811], [9.745, 5.699, 23.5], [5.747, 5.698, 21.899], [5.789, 0.447, 23.866], [0.04, 3.927, 18.986], [6.744, 3.901, 20.221], [8.597, 7.45, 23.927], [8.879, 7.815, 16.886], [8.6, 0.456, 23.926], [2.213, 3.885, 15.852], [8.598, 3.948, 23.922], [4.496, 9.194, 23.49], [0.878, 9.142, 19.732], [0.496, 9.192, 21.915], [8.971, 2.272, 15.895], [5.911, 2.115, 19.743], [7.096, 5.741, 18.072], [0.54, 3.951, 23.864], [4.005, 9.184, 15.809], [9.779, 5.762, 19.254], [4.006, 2.367, 19.499], [3.024, 9.196, 22.102], [4.42, 4.916, 18.81], [8.982, 2.804, 18.902], [1.342, 5.71, 15.933], [8.276, 2.2, 22.102], [0.54, 0.449, 23.865], [7.162, 7.449, 22.393], [6.352, 1.773, 17.803], [3.349, 7.447, 23.917], [9.748, 9.198, 23.502], [2.797, 5.901, 19.469], [8.275, 9.201, 22.115], [3.021, 5.698, 22.101], [5.29, 0.075, 16.832], [0.503, 2.198, 21.909], [1.784, 4.26, 20.098], [4.225, 10.256, 18.865], [0.495, 5.702, 21.913], [3.028, 2.196, 22.108], [5.79, 3.954, 23.865], [2.697, 1.228, 18.691], [3.349, 0.445, 23.921], [5.58, 9.09, 19.725], [6.727, 0.339, 20.269], [9.511, 8.845, 19.344], [10.265, 4.47, 16.978], [7.163, 0.45, 22.398], [1.084, 2.294, 17.949], [8.274, 5.7, 22.112], [5.789, 7.444, 23.861], [5.939, 5.726, 19.746], [7.16, 3.95, 22.393], [2.132, 10.053, 15.956], [4.496, 2.197, 23.497], [6.345, 0.52, 15.274], [5.75, 2.204, 21.914], [1.824, 7.518, 20.261], [0.539, 7.45, 23.874], [5.75, 9.193, 21.908], [1.911, 3.947, 22.392], [1.912, 0.446, 22.394], [3.688, 8.104, 13.963], [3.386, 1.029, 16.688], [7.801, 3.646, 17.223], [8.713, 0.116, 17.51], [1.885, 9.269, 14.088], [0.454, 3.629, 14.068], [4.763, 5.279, 16.234], [7.105, 7.475, 20.178], [6.097, 2.921, 12.133], [7.312, 2.133, 14.226], [4.804, 4.862, 11.073], [9.372, 1.667, 13.155], [6.52, 3.662, 15.461], [2.954, 2.639, 13.704], [0.032, 10.273, 13.178], [1.15, 1.074, 15.073], [8.848, 9.32, 11.871], [1.689, 1.024, 11.888]]}, "structure_after_r2SCAN": {"cell_angstrom": [10.5, 10.5, 29.0], "elements": "Si O O O O O O Si O Si O O Si O Si Si O O O O O O O Si O Si Si Si O Si O O Si O Si O O O Si Si O O O O O O Si Si O O O O O O Si Si O O O O O Si Si O O O O Si O Si O Si Hf O O Hf O O Hf Hf Hf O O Hf O O Hf O O O O O O Hf Hf O O Hf O O O O O O O O Hf O O Hf O O Hf Hf O O Hf O O O O O O Hf O Hf O O O Hf O O O Hf Hf Hf Hf O O O O O Hf Hf Y O Y Ba O O Ba O O Y Ba O O Ba Y O O O", "tags": "111010101010111010011001010101100011111010010110000111001101001101000001211112221112221121212212111211121112221221221211222121111212212121212222111111111111111111", "positions_angstrom": [[8.282, 5.316, 11.778], [3.125, 9.646, 10.895], [9.966, 6.725, 14.937], [4.388, 4.452, 5.958], [1.673, 7.437, 11.214], [7.135, 4.186, 5.891], [2.452, 3.842, 11.329], [8.097, 5.47, 6.267], [6.815, 6.696, 9.693], [2.338, 1.19, 5.703], [6.179, 1.553, 9.672], [5.652, 2.505, 7.336], [5.682, 7.84, 9.501], [6.998, 6.178, 12.202], [9.696, 3.202, 12.912], [0.326, 8.301, 8.328], [1.639, 6.201, 17.352], [5.387, 7.601, 7.936], [7.51, 8.94, 6.87], [6.744, 0.525, 11.982], [4.939, 6.641, 13.601], [2.685, 3.723, 7.671], [7.8, 0.941, 7.46], [1.069, 3.853, 10.539], [9.202, 10.196, 5.314], [5.799, 1.617, 11.273], [0.176, 9.542, 5.646], [0.241, 6.716, 10.656], [9.549, 5.746, 5.566], [2.877, 0.778, 10.977], [9.592, 6.295, 11.701], [5.148, 8.707, 5.674], [6.307, 1.23, 8.108], [0.181, 9.492, 7.26], [2.703, 8.278, 10.207], [7.375, 7.221, 14.621], [10.04, 7.845, 9.655], [4.171, 7.479, 10.136], [7.335, 5.326, 8.993], [5.132, 10.328, 5.931], [8.406, 4.216, 12.938], [1.743, 5.409, 5.731], [5.978, 4.854, 8.172], [0.757, 5.372, 9.941], [0.517, 6.892, 7.538], [3.124, 1.492, 9.501], [6.428, 7.185, 13.35], [0.481, 6.482, 5.964], [0.49, 7.967, 5.178], [2.345, 2.781, 5.245], [3.814, 0.568, 5.385], [6.358, 9.163, 10.121], [1.894, 8.554, 8.854], [10.308, 3.457, 11.45], [2.765, 4.144, 6.1], [6.256, 7.944, 6.606], [7.912, 4.606, 10.319], [6.249, 8.622, 12.631], [8.501, 5.274, 7.842], [4.264, 1.241, 11.692], [6.557, 0.323, 5.268], [7.849, 10.387, 6.199], [7.149, 9.494, 11.59], [9.115, 9.301, 14.73], [1.267, 0.123, 5.073], [0.982, 2.844, 9.255], [5.297, 0.058, 7.556], [2.272, 2.344, 8.416], [1.971, 1.234, 7.286], [5.749, 4.013, 6.782], [7.004, 6.656, 5.987], [8.809, 7.802, 15.235], [9.176, 2.109, 23.294], [1.197, 0.282, 20.066], [3.973, 7.224, 19.502], [8.064, 7.074, 18.557], [5.93, 9.168, 17.689], [2.778, 3.858, 23.721], [1.336, 7.357, 22.199], [3.927, 5.606, 23.287], [-0.015, 2.553, 15.944], [2.343, 6.123, 14.485], [0.864, 9.631, 17.657], [9.174, 5.608, 23.303], [5.176, 5.607, 21.702], [5.218, 0.356, 23.669], [-0.497, 3.818, 18.848], [6.174, 3.806, 19.989], [8.027, 7.36, 23.73], [8.522, 7.843, 16.82], [8.03, 0.365, 23.729], [1.802, 3.665, 15.916], [8.028, 3.857, 23.725], [3.925, 9.104, 23.293], [0.345, 9.026, 19.586], [-0.074, 9.102, 21.718], [8.464, 2.165, 15.829], [5.325, 2.03, 19.568], [6.566, 5.711, 17.879], [-0.031, 3.86, 23.668], [3.511, 8.984, 15.608], [9.217, 5.645, 19.058], [3.429, 2.299, 19.307], [2.454, 9.105, 21.905], [3.915, 4.852, 18.556], [8.421, 2.707, 18.775], [0.865, 5.466, 15.671], [7.705, 2.11, 21.906], [-0.03, 0.358, 23.668], [6.591, 7.359, 22.196], [5.814, 1.685, 17.62], [2.778, 7.356, 23.72], [9.177, 9.108, 23.305], [2.267, 5.835, 19.17], [7.704, 9.111, 21.918], [2.45, 5.607, 21.904], [4.785, -0.002, 16.618], [-0.067, 2.107, 21.712], [1.262, 4.214, 19.848], [3.709, 10.175, 18.675], [-0.076, 5.611, 21.716], [2.457, 2.106, 21.911], [5.219, 3.863, 23.668], [2.172, 1.103, 18.526], [2.779, 0.355, 23.724], [5.064, 9.004, 19.525], [6.206, 0.256, 20.052], [8.968, 8.744, 19.284], [9.81, 4.328, 16.842], [6.592, 0.36, 22.201], [0.473, 2.085, 17.849], [7.703, 5.61, 21.915], [5.218, 7.353, 23.664], [5.394, 5.648, 19.566], [6.589, 3.86, 22.196], [1.651, 9.858, 15.837], [3.925, 2.107, 23.3], [5.584, 0.643, 14.977], [5.179, 2.113, 21.717], [1.285, 7.393, 20.045], [-0.032, 7.359, 23.677], [5.179, 9.103, 21.711], [1.34, 3.856, 22.195], [1.342, 0.356, 22.197], [3.067, 7.914, 13.716], [2.874, 0.872, 16.503], [7.26, 3.591, 17.112], [8.202, 0.176, 17.714], [1.358, 9.097, 13.968], [0.164, 3.678, 14.102], [4.43, 5.554, 16.09], [6.549, 7.398, 19.986], [6.038, 2.986, 12.042], [6.945, 2.116, 14.153], [4.618, 4.97, 11.422], [9.101, 1.734, 13.107], [6.036, 3.694, 15.292], [2.838, 2.425, 13.974], [-0.308, 10.289, 13.098], [0.717, 0.931, 14.952], [8.712, 9.344, 11.681], [1.598, 0.986, 11.887]]}, "run_times": ["melt and quench of 2 cells with the learned potential PET-MAD, 64 runs (162 atoms): 2,029 to 4,530 s each on 4 vCPUs (AMD EPYC, Intel Xeon).", "r²SCAN relaxation, 128 runs (162 atoms): 105 to 1,453 s each on 16 vCPUs (AMD EPYC, Intel Xeon).", "HSE06 single point, 4 runs (162 atoms): 361 to 460 s each on 16 vCPUs (AMD EPYC)."]}